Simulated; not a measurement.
{"formula": "Li2Ti2Pt2GaAl", "space_group": "P-4m2", "property": "orbital make-up of the electronic states", "method": {"name": "r²SCAN, with Löwdin's projections of the states", "program": "our DFT code", "known_error": "In our tests on 61 crystals, our DFT code and VASP agreed within 0.05 eV on a centre and 1 point on a share nine times in ten, but another choice of orbitals often changes a share by 10 to 60% of itself, and typically moves a centre by 0.1 eV, or by 0.3 for an early metal's d and 0.7 for a metal's p."}, "notes": ["Our DFT code projects the states on free atoms' orbitals, made orthogonal by Löwdin's method, and our own script averages over energy, so counts and shares are approximate.", "A shell's centre is the mean energy of the middle 80% of its filled states, over all its element's atoms, and its marks are the means around their 10% and 90% points. Its count includes its share of the bonds, so a formally empty shell has one too.", "Energies are from the valence-band top, and states are counted down to −12 eV, or −17 for Ti 3d, Ga 4s, Ga 4p and Al 3p. A shell may have gaps between its marks, so its centre is a mean and needn't be a level. Weight in a distant band can pull a mark far out, and the centre too.", "The shares of the highest filled and the lowest empty state are means over any states that are degenerate with them. Those within 0.3 eV can differ, since a flatter band nearby can outweigh that state.", "The rest of the states lies in shells that aren't named, such as most elements' outer s, or in no orbital, as between the atoms. Most metals' empty p shells aren't projected on, so their neighbours' counts and shares take in part of that weight.", "These states are calculated without spin–orbit coupling, which would split Pt 5d.", "The remaining notes are on the crystal's structure and ground state.", "In an intermetallic compound, boride, carbide or silicide of a transition metal, the gap in r²SCAN can be too wide as well as too narrow."], "structure": {"cell": {"a": 4.314, "c": 6.106}, "sites": [["Li", "2g", 0, 0.5, 0.246], ["Ti", "1a", 0, 0, 0], ["Ti", "1c", 0.5, 0.5, 0.5], ["Pt", "2g", 0, 0.5, 0.7458], ["Ga", "1b", 0.5, 0.5, 0], ["Al", "1d", 0, 0, 0.5]], "relaxed_in": "r²SCAN", "starting_structure": "a calculated one from the Open Quantum Materials Database"}, "values": {"filled_shells": {"Ti 3d": {"electrons_per_atom": 2.9, "centre_eV": -1.6, "lower_mark_eV": -4.8, "upper_mark_eV": -0.2}, "Pt 5d": {"electrons_per_atom": 8.9, "centre_eV": -3.95, "lower_mark_eV": -5.0, "upper_mark_eV": -2.7}, "Ga 4s": {"electrons_per_atom": 1.2, "centre_eV": -6.73, "lower_mark_eV": -8.4, "upper_mark_eV": -2.4}, "Ga 4p": {"electrons_per_atom": 2.9, "centre_eV": -2.55, "lower_mark_eV": -5.4, "upper_mark_eV": -0.4}, "Al 3p": {"electrons_per_atom": 2.8, "centre_eV": -2.52, "lower_mark_eV": -5.3, "upper_mark_eV": -0.3}}, "shares_within_0.3_eV_of_the_valence_band_top_percent": {"Ti 3d": 62, "Al 3p": 13, "Ga 4p": 10, "Pt 5d": 8, "the rest": 8}, "shares_within_0.3_eV_of_the_conduction_band_bottom_percent": {"Ti 3d": 81, "Pt 5d": 8, "Ga 4p": 4, "Al 3p": 4, "the rest": 4}, "shares_of_the_highest_filled_state_percent": {"Ti 3d": 57, "Al 3p": 20, "Pt 5d": 16, "the rest": 6}, "shares_of_the_lowest_empty_state_percent": {"Ti 3d": 98, "the rest": 2}}, "ground_state": {"method": "r²SCAN", "program": "our DFT code", "energy_above_hull_meV_per_atom": 0, "magnetic_order": "none"}, "run_times": {"this_property": ["Our DFT code, r²SCAN single point with density of states (8 atoms, 144 k-points, 1,521-point k-mesh for the density of states): 62 s on 4 vCPUs (Intel Xeon)."]}}